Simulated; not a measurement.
{"formula": "Rb2Ni2TeO6", "space_group": "C2/m", "property": "refractive index and optical absorption", "method": {"name": "r²SCAN+U by independent particles, moved to HSE06's gap, without excitons, local fields, phonons or spin–orbit coupling", "program": "dft", "known_error": "We have no test on magnets, and in our tests on 54 other crystals with direct gaps over 1.2 eV, it missed the refractive index measured below the gap by 3% on average."}, "notes": ["In a magnet one shift for all transitions is crude, and those within an ion's own shell, which colour many such crystals, are missing. If p, d or f levels of Te form a band edge, spin–orbit coupling mixes them, which can brighten a weak or forbidden transition, though not one that parity forbids, and can shrink the spread between polarisations.", "The onsets share the error of HSE06's gap. In our tests on 44 magnetic insulators of 3d metals, HSE06 missed the measured gap, mostly an edge of absorption, by 0.7 eV on average, and was usually too wide.", "The remaining notes are on the crystal's structure and ground state.", "In our tests on oxides of divalent Mn or Ni, the gap in r²SCAN with a U was mostly too narrow, by up to 1.8 eV.", "r²SCAN+U can choose the wrong magnetic order, or give one to a crystal that really has none."], "values": {"refractive_index_at_long_wavelengths": 1.83, "electronic_permittivity": 3.34, "refractive_index_at_589_nm": 1.86, "refractive_index_at_589_nm_by_polarisation": {"perpendicular to the ab plane": 1.8, "along a": 1.89, "along b": 1.89}, "birefringence_at_long_wavelengths": 0.085, "birefringence_at_589_nm": 0.094, "abbe_number": 37, "onset_of_direct_absorption_at_1_per_μm_eV": 4.94, "onset_above_band_gap_eV": 0.84, "onset_of_direct_absorption_at_10_per_μm_eV": 5.23, "direct_absorption_at_589_nm_per_μm": 0, "efficiency_of_an_ideal_solar_cell_0.5_μm_thick_by_direct_absorption_percent": 0.0}, "structure": {"cell": {"a": 5.337, "b": 9.223, "c": 6.821, "beta": 108.46}, "sites": [["Rb", "4g", 0, 0.171, 0], ["Ni", "4h", 0, 0.3336, 0.5], ["Te", "2c", 0, 0, 0.5], ["O", "4i", 0.2469, 0, 0.3416], ["O", "8j", 0.218, 0.1553, 0.6627]], "relaxed_in": "r²SCAN+U (U = 2.4 eV on Ni)", "starting_structure": "a calculated one from the Alexandria database"}, "ground_state": {"method": "r²SCAN+U", "program": "dft", "energy_above_hull_meV_per_atom": 0, "magnetic_order": "antiferromagnetic"}, "notes_on_the_results": {"notes": ["Every transition is moved up by 1.02 eV, which makes the least direct gap 4.12 eV, as in HSE06. That is also its band gap, to within 0.02 eV.", "The transition across r²SCAN+U's least direct gap is weak: its Kane energy 2|p|²/m is 0.02 eV, as a mean over polarisations. That is summed over the 2 transitions within about 0.03 eV of the lowest. The first transition at that point whose mean Kane energy is 1 eV or more lies 1.20 eV higher.", "Direct absorption that is under 1 per μm, but can still matter in a thick piece, begins at the least direct gap of 4.12 eV.", "Some polarisation reaches 1 per μm at 4.86 eV, and at 5.14 eV all of them do, a spread of 0.28 eV. The first polarisation lies at 8° from a and the last nearly perpendicular to the ab plane, 79° apart.", "Up to 11 eV, the mean ε₂, smoothed by 0.1 eV, has peaks of 1.9 at 5.4 eV, 2.7 at 6.2 eV and 2.3 at 7.9 eV."]}, "run_times": {"this_property": ["HSE06 single point with band energies (22 atoms, 16 k-points, bands at 1 k-point, spin-polarised): 62 s on 16 vCPUs (Intel Xeon).", "r²SCAN+U single point with independent-particle optics (22 atoms, 147 k-points, 194 bands, k·p interpolation between the k-points, spin-polarised): 2.9 min on 16 vCPUs (Intel Xeon).", "r²SCAN+U single point with independent-particle optics (22 atoms, 147 k-points, 1 k-point for the optics, 56 empty bands, spin-polarised): 30 s on 16 vCPUs (AMD EPYC).", "Together these used 71 vCPU-minutes."]}}